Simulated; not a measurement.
{"material": "amorphous Er₀.₆Ga₀.₄O₁.₅ on GaN", "family": "amorphous insulators on GaN and silicon carbide", "design": {"channel": "GaN", "host": "Er", "guest": "Ga", "share": 0.4, "nitrogen": 0}, "what": "one cell of amorphous Er₀.₆Ga₀.₄O₁.₅", "formula": "Er25Ga17O63", "method": "Quenched from the melt with the learned potential PET-MAD, which also gave the vibrations, and relaxed with its cell in r²SCAN (our DFT code). The gap with vibrations is from one snapshot, so its difference from the gap at rest is noisy. A gap is at Γ. It passes over one filled level for every 20 anions, and up to as many empty ones that are spread over fewer than ten atoms. The optical permittivity is from r²SCAN in VASP.", "check_against_measurements": {"summary": "Barriers for holes were compared with 18 photoemission values from three groups, mostly of simple oxides on GaN. A change of insulator within one group's values was 0.63 eV off, against 1.03 eV for predicting no change, but among the metal oxides alone it was hardly better than predicting no change. Barriers for electrons failed the same check (1.6 eV off, no better than no change), and oxynitrides, the interface's own dipole and the other properties are unchecked.", "properties": {"barrier for holes": {"bar": "missed, with an error in a change of 0.63 eV, where 0.5 was allowed and predicting no change gives 1.03", "least_change_taken_as_resolved": "0.65 eV"}}, "failed": {"barrier for electrons": "an error in a change of 1.63 eV, against a bar of 0.50 and 1.60 for predicting no change"}}, "known_limit": "Against 12 measured cases on GaN and SiC, ten of this method's conduction edges were within about 0.8 eV, as often high as low. MgO's was about 3 eV too low, and that of an oxide of Al and Ti 1.5 eV too high. So a change in the barrier for electrons between insulators was no better than predicting none. Where our DFT code holds a lanthanide's 4f shell in the core, it uses pslibrary's PAW files with an added f projector. That projector was set by agreement with VASP, so a repeat in VASP isn't wholly independent.", "caveats": ["The learned potential treated Er as Y. DFT has Er with its 4f shell in the core, so the edges leave out any 4f levels.", "By our own rule, a cell is partly crystallised if its cations' strongest Bragg peak is over half a perfect crystal's. Glassy ones have 0.15 to 0.4 of it, and some lie between.", "The hybrid's gaps of these glasses can miss those of real films by about 2 eV either way. Silica's is 9.9 eV against a measured 8.9 (Afanas'ev and Stesmans, 2000), and MgO's barriers on GaN are 2.3 eV for holes and 0.1 for electrons, against a measured 1.2 and 2.8 (Supardan and colleagues, 2019)."], "quench_ps": 14.1, "partly_crystallised": false, "density_g_cm3": 7.62, "optical_permittivity_zz": 3.685, "gap_ev": {"r2scan": 3.725, "hse06": 4.777, "dielectric_dependent_pbe0": 5.716, "dielectric_dependent_pbe0_with_vibrations": 5.542}, "cations": {"Er": {"anions_around": 6.64, "median_bond_angstrom": 2.289}, "Ga": {"anions_around": 4.412, "median_bond_angstrom": 1.866}}, "largest_force_left_ev_angstrom": 0.024, "structure_from_learned_potential": {"lattice_angstrom": [[11.404, 0.0, 0.0], [0.0, 11.404, 0.0], [0.0, 0.0, 11.404]], "sites_fractional": [["O", 0.7151, 0.8321, 0.2427], ["Ga", 0.4658, 0.3624, 0.2805], ["O", 0.0005, 0.6021, 0.0256], ["O", 0.759, 0.5634, 0.5804], ["O", 0.8056, 0.3309, 0.68], ["O", 0.4945, 0.9885, 0.1436], ["Er", 0.6892, 0.2016, 0.5145], ["Er", 0.8233, 0.7453, 0.3839], ["Er", 0.3518, 0.8731, 0.0864], ["Er", 0.0705, 0.7984, 0.6085], ["Er", 0.0956, 0.8949, 0.2971], ["Er", 0.4536, 0.3818, 0.7986], ["Er", 0.1571, 0.4868, 0.7135], ["O", 0.1845, 0.5968, 0.3605], ["O", 0.207, 0.7474, 0.1542], ["O", 0.9883, 0.0969, 0.9604], ["Er", 0.6164, 0.6765, 0.1695], ["O", 0.0229, 0.2273, 0.6624], ["O", 0.9556, 0.7777, 0.2075], ["Ga", 0.0626, 0.744, 0.0856], ["O", 0.748, 0.0701, 0.844], ["O", 0.4231, 0.232, 0.2016], ["Ga", 0.1685, 0.154, 0.6453], ["Er", 0.0446, 0.477, 0.3656], ["O", 0.8814, 0.566, 0.3109], ["O", 0.7188, 0.7492, 0.0093], ["O", 0.5566, 0.486, 0.6797], ["O", 0.3026, 0.3661, 0.6788], ["O", 0.9734, 0.8342, 0.9766], ["Ga", 0.3791, 0.563, 0.9811], ["Ga", 0.9589, 0.0138, 0.5408], ["Er", 0.8277, 0.1671, 0.2703], ["O", 0.9536, 0.894, 0.4356], ["Ga", 0.7801, 0.9514, 0.7335], ["O", 0.8788, 0.1368, 0.4866], ["O", 0.6624, 0.6227, 0.3544], ["O", 0.986, 0.6154, 0.7283], ["O", 0.8428, 0.2937, 0.9214], ["Er", 0.8247, 0.8886, 0.1009], ["O", 0.1284, 0.7997, 0.7898], ["Ga", 0.834, 0.1383, 0.9615], ["O", 0.7481, 0.8009, 0.7766], ["Ga", 0.9173, 0.5672, 0.5923], ["Er", 0.4042, 0.3119, 0.5324], ["O", 0.9328, 0.9436, 0.6872], ["Ga", 0.9348, 0.3094, 0.7829], ["O", 0.7607, 0.078, 0.0924], ["Er", 0.3396, 0.6051, 0.2501], ["O", 0.4525, 0.7625, 0.2206], ["O", 0.6822, 0.0417, 0.6352], ["Er", 0.889, 0.6894, 0.8707], ["O", 0.6705, 0.0974, 0.3453], ["O", 0.0024, 0.4213, 0.1782], ["Ga", 0.6079, 0.143, 0.7833], ["O", 0.207, 0.828, 0.4561], ["O", 0.3265, 0.3763, 0.3667], ["O", 0.9747, 0.6749, 0.4928], ["O", 0.1634, 0.9648, 0.0841], ["O", 0.5036, 0.0212, 0.7951], ["O", 0.6413, 0.8182, 0.4883], ["Er", 0.1198, 0.4032, 0.0349], ["O", 0.2274, 0.0282, 0.3334], ["O", 0.1199, 0.0128, 0.5723], ["O", 0.5117, 0.5003, 0.2111], ["O", 0.5724, 0.2477, 0.9149], ["O", 0.6976, 0.2972, 0.1667], ["Er", 0.2327, 0.2135, 0.3003], ["Er", 0.5617, 0.9294, 0.3204], ["Er", 0.5757, 0.64, 0.5289], ["Ga", 0.96, 0.282, 0.5099], ["O", 0.568, 0.3405, 0.4143], ["O", 0.443, 0.9785, 0.4588], ["Er", 0.3145, 0.7466, 0.7799], ["Ga", 0.7157, 0.4641, 0.7023], ["O", 0.9693, 0.0422, 0.2174], ["Er", 0.5304, 0.9141, 0.6163], ["O", 0.3061, 0.9093, 0.9], ["Er", 0.1092, 0.9556, 0.8882], ["O", 0.1511, 0.2324, 0.1226], ["O", 0.4093, 0.6291, 0.4415], ["O", 0.0744, 0.2814, 0.3926], ["Er", 0.7132, 0.4457, 0.308], ["Ga", 0.3463, 0.0146, 0.7839], ["O", 0.5009, 0.7382, 0.7017], ["Er", 0.6933, 0.4007, 0.994], ["O", 0.2805, 0.4995, 0.0892], ["O", 0.2179, 0.6526, 0.6279], ["O", 0.5449, 0.2425, 0.6649], ["O", 0.7523, 0.5306, 0.1197], ["O", 0.7477, 0.5401, 0.8455], ["O", 0.8239, 0.3255, 0.4089], ["Ga", 0.0711, 0.0962, 0.103], ["O", 0.5254, 0.4985, 0.9414], ["O", 0.0567, 0.391, 0.8501], ["O", 0.4319, 0.7169, 0.9671], ["Er", 0.605, 0.6882, 0.8589], ["Ga", 0.2812, 0.9848, 0.4885], ["Er", 0.5665, 0.1548, 0.105], ["O", 0.2867, 0.1613, 0.5319], ["O", 0.0111, 0.438, 0.5602], ["O", 0.2199, 0.1125, 0.7928], ["Ga", 0.9081, 0.5513, 0.1517], ["O", 0.2995, 0.5439, 0.8407], ["O", 0.3293, 0.9165, 0.6534], ["Ga", 0.2634, 0.677, 0.4774]]}, "structure_after_r2scan": {"lattice_angstrom": [[10.994, -0.205, -0.436], [-0.205, 11.319, 0.094], [-0.436, 0.094, 11.184]], "sites_fractional": [["O", 0.7244, 0.8442, 0.2604], ["Ga", 0.4378, 0.3867, 0.2678], ["O", 0.0066, 0.5963, 0.974], ["O", 0.7455, 0.5283, 0.5584], ["O", 0.788, 0.3054, 0.6949], ["O", 0.4979, 0.0006, 0.1478], ["Er", 0.6899, 0.186, 0.5113], ["Er", 0.7992, 0.7553, 0.4255], ["Er", 0.3488, 0.8883, 0.085], ["Er", 0.0958, 0.8148, 0.6076], ["Er", 0.0958, 0.8725, 0.2921], ["Er", 0.45, 0.3817, 0.8132], ["Er", 0.1585, 0.4607, 0.7111], ["O", 0.1583, 0.6211, 0.3466], ["O", 0.1951, 0.766, 0.1435], ["O", 0.9869, 0.0954, 0.9484], ["Er", 0.6031, 0.6927, 0.1738], ["O", 0.0416, 0.2466, 0.652], ["O", 0.9512, 0.7511, 0.1849], ["Ga", 0.0523, 0.7324, 0.0511], ["O", 0.7561, 0.0814, 0.8363], ["O", 0.4121, 0.2442, 0.1977], ["Ga", 0.1961, 0.1786, 0.64], ["Er", 0.1015, 0.4388, 0.3437], ["O", 0.8863, 0.5827, 0.3765], ["O", 0.6868, 0.7782, 0.0233], ["O", 0.5402, 0.462, 0.6689], ["O", 0.2953, 0.3359, 0.6766], ["O", 0.9613, 0.8429, 0.9623], ["Ga", 0.389, 0.5456, 0.0075], ["Ga", 0.969, 0.011, 0.5368], ["Er", 0.8504, 0.1748, 0.2733], ["O", 0.9663, 0.879, 0.4393], ["Ga", 0.7961, 0.9567, 0.7377], ["O", 0.8768, 0.1239, 0.476], ["O", 0.6452, 0.6268, 0.3583], ["O", 0.9548, 0.4998, 0.7233], ["O", 0.8692, 0.3204, 0.9417], ["Er", 0.8214, 0.8982, 0.0992], ["O", 0.1105, 0.7734, 0.7969], ["Ga", 0.8392, 0.1589, 0.9607], ["O", 0.7516, 0.8033, 0.7759], ["Ga", 0.9175, 0.545, 0.554], ["Er", 0.4184, 0.3284, 0.533], ["O", 0.9561, 0.9541, 0.6959], ["Ga", 0.9396, 0.3359, 0.7822], ["O", 0.7681, 0.0964, 0.0929], ["Er", 0.3171, 0.6342, 0.2411], ["O", 0.4453, 0.7831, 0.2377], ["O", 0.6969, 0.0224, 0.6153], ["Er", 0.9189, 0.6832, 0.8073], ["O", 0.6654, 0.1135, 0.3237], ["O", 0.9829, 0.4614, 0.1869], ["Ga", 0.6102, 0.1534, 0.7864], ["O", 0.2166, 0.8229, 0.454], ["O", 0.2954, 0.3834, 0.3547], ["O", 0.9301, 0.7025, 0.6004], ["O", 0.1873, 0.9965, 0.0597], ["O", 0.5154, 0.0161, 0.7931], ["O", 0.6338, 0.8055, 0.5016], ["Er", 0.0846, 0.4177, 0.0324], ["O", 0.2344, 0.0099, 0.3191], ["O", 0.1361, 0.023, 0.5657], ["O", 0.4758, 0.5241, 0.1866], ["O", 0.5843, 0.2584, 0.9139], ["O", 0.7162, 0.3166, 0.1772], ["Er", 0.2386, 0.1951, 0.2966], ["Er", 0.5621, 0.9342, 0.3248], ["Er", 0.5656, 0.6253, 0.533], ["Ga", 0.9688, 0.2781, 0.5018], ["O", 0.5541, 0.3623, 0.4007], ["O", 0.4558, 0.9829, 0.4695], ["Er", 0.3155, 0.7262, 0.7968], ["Ga", 0.7137, 0.4499, 0.6995], ["O", 0.9761, 0.0204, 0.2095], ["Er", 0.5356, 0.9006, 0.6287], ["O", 0.3031, 0.8936, 0.8951], ["Er", 0.1019, 0.9595, 0.8754], ["O", 0.1193, 0.2483, 0.1392], ["O", 0.3928, 0.6035, 0.441], ["O", 0.0538, 0.248, 0.3677], ["Er", 0.7156, 0.4541, 0.3285], ["Ga", 0.3518, 0.0016, 0.7835], ["O", 0.4938, 0.7214, 0.7096], ["Er", 0.7191, 0.4218, 0.01], ["O", 0.2529, 0.5098, 0.0928], ["O", 0.2067, 0.6431, 0.6328], ["O", 0.5474, 0.2247, 0.6447], ["O", 0.7481, 0.5577, 0.1483], ["O", 0.7455, 0.5462, 0.8357], ["O", 0.8204, 0.3216, 0.4235], ["Ga", 0.0725, 0.0969, 0.0967], ["O", 0.5394, 0.4973, 0.9521], ["O", 0.0947, 0.3574, 0.8572], ["O", 0.4291, 0.7063, 0.9869], ["Er", 0.617, 0.6879, 0.8689], ["Ga", 0.2889, 0.9873, 0.4849], ["Er", 0.577, 0.1698, 0.1342], ["O", 0.2973, 0.1715, 0.5056], ["O", 0.0436, 0.4448, 0.5218], ["O", 0.2339, 0.1078, 0.7875], ["Ga", 0.9045, 0.5964, 0.2111], ["O", 0.314, 0.5231, 0.8438], ["O", 0.3236, 0.8971, 0.656], ["Ga", 0.2549, 0.6665, 0.4826]]}, "run_times": ["r²SCAN and HSE06 on the channel's crystal in our DFT code (4 atoms): 11 s on 16 vCPUs (Intel Xeon).", "melt, quench and vibrations of the glass with PET-MAD, 6 runs (105 atoms): 1,356 to 2,950 s each on 4 vCPUs (AMD EPYC, Intel Xeon).", "r²SCAN relaxation of the glass in our DFT code, 6 runs (105 atoms): 217 to 968 s each on 16 vCPUs (AMD EPYC).", "levels of the glass in our DFT code, once with HSE06 and twice with dielectric-dependent PBE0, 6 runs (105 atoms): 283 to 918 s each on 16 vCPUs (AMD EPYC, Intel Xeon).", "melt and quench of the insulator on the channel with PET-MAD, 10 runs (292 atoms): 757 to 2,540 s each on 16 vCPUs (AMD EPYC, Intel Xeon).", "r²SCAN relaxation of the stack in our DFT code, 10 runs (382 atoms): 482 to 837 s each on 16 vCPUs (AMD EPYC, Intel Xeon)."]}